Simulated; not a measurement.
{"formula": "ScRuIrAl", "space_group": "F-43m", "property": "plasma frequency and Fermi velocity", "method": {"name": "r²SCAN", "program": "The DFT code and BoltzTraP2 26.3.1", "known_error": "In our tests on 28 metals, its plasma frequencies missed the measured ones by 13% in the median and were mostly too high, most of all in the magnets Fe and FeSn, at 1.7 and 2.6 times the measured."}, "notes": ["BoltzTraP2 interpolated the bands from 120 irreducible k-points. The sums over the Fermi surface are at 300 K, without spin–orbit coupling. The plasma frequency is Drude's, unscreened. All electrons are taken to have one mean free path λ, which isn't calculated. Correlations that make electrons heavier are left out."], "structure": {"cell": {"a": 6.194}, "sites": [["Sc", "4a", 0, 0, 0], ["Ru", "4c", 0.25, 0.25, 0.25], ["Ir", "4d", 0.75, 0.75, 0.75], ["Al", "4b", 0.5, 0.5, 0.5]], "relaxed_in": "r²SCAN", "starting_structure": "a calculated one from the Alexandria database"}, "values": {"plasma_frequency_eV": 5.47, "rms_fermi_velocity_1e5_m_per_s": 5.23, "resistivity_times_mean_free_path_1e-16_ohm_m2": 9.18}, "ground_state": {"method": "r²SCAN", "program": "dft", "energy_above_hull_meV_per_atom": 51, "magnetic_order": "none"}, "notes_on_the_results": {"notes": ["On their own k-mesh, these sums have 0.62 states per eV and atom at the Fermi level."]}, "run_times": {"this_property": ["r²SCAN single point with band energies, 3 runs (4 atoms, 9×9×9 k-mesh): from 8 s (bands at 56 k-points) to 17 s (bands at 320 k-points) on 4 vCPUs (AMD EPYC), summing to 35 s.", "BoltzTraP2, band interpolation and Boltzmann transport, 2 runs (4 atoms, 3 bands): 8 s (120 irreducible k-points) and 9 s (56 irreducible k-points) on 4 vCPUs (AMD EPYC).", "Together these used 3.5 vCPU-minutes."]}}